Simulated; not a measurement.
{"formula": "Ba4Ga4SnSe12", "space_group": "P-42_1c", "property": "relaxed structure and ground state", "method": {"name": "BLYP", "program": "dft", "in_general": "The crystal is relaxed with density functional theory in a plane-wave PAW code, using BLYP, a GGA functional, with spin. DFT starts from a learned potential's guess (PET-MAD or PET-OMat) where that lies near the starting structure, and from the starting structure too where the guess goes far. A few collinear magnetic orders are tried wherever a moment survives, and the relaxation keeps the starting symmetry unless such an order lowers it. All this is at 0 K, for perfectly ordered crystals, without zero-point energy, spin–orbit coupling, a Hubbard U or long-range dispersion forces."}, "structure": {"cell": {"a": 14.272, "c": 6.703}, "sites": [["Ba", "8e", 0.0193, 0.3081, 0.4587], ["Ga", "8e", 0.1418, 0.7549, 0.9608], ["Sn", "2a", 0, 0, 0], ["Se", "8e", 0.0155, 0.6413, 0.9598], ["Se", "8e", 0.0955, 0.8934, 0.7555], ["Se", "8e", 0.1924, 0.7894, 0.3079]], "relaxed_in": "BLYP", "starting_structure": "a measured one from the Crystallography Open Database", "before_relaxation": {"space_group": "P-42_1c", "cell": {"a": 13.607, "c": 6.509}, "sites": [["Ba", "8e", 0.0213, 0.3015, 0.4539], ["Ga", "8e", 0.1412, 0.7594, 0.9468], ["Sn", "2a", 0, 0, 0], ["Se", "8e", 0.0125, 0.6402, 0.9571], ["Se", "8e", 0.0877, 0.899, 0.7508], ["Se", "8e", 0.1962, 0.793, 0.2931]]}}, "values": {"volume_Å3_per_atom": 32.51, "density_g_per_cm3": 4.61, "formation_energy_eV_per_atom": -1.214, "band_gap_eV": 1.12, "least_direct_gap_eV": 1.12, "magnetic_order": "none"}, "measured": ["Measured at 153 K: a = 13.607 Å and c = 6.509 Å (Yin et al., Dalton Transactions, 2014; COD 7033349). The relaxed volume is 13.3% larger. In the measured cell, the relaxed fractional coordinates put every atom within 0.14 Å of its measured place. One Sn atom's 4 nearest Se in the measured crystal lie at a mean of 2.44 Å, and in the relaxed one the same atoms lie at a mean of 2.62 Å. Either the calculation or the measurement may be at fault, since published coordinates are often much less sure than the cell."], "notes_on_the_results": {"notes": ["Relaxed Ba₄Ga₄SnSe₁₂: space group P-42_1c, 42 atoms in the primitive cell, 32.51 Å³ per atom, 4.61 g/cm³", "Neighbours: Ba has 8 Se at 3.40 to 3.86 Å [1 more Se at 4.49 Å]. Ga has 4 Se at 2.43 to 2.51 Å [GaSe₄ tetrahedron, angles 102 to 116°]. Sn has 4 Se at 2.62 Å [SnSe₄ tetrahedron, angles 103 to 113°]. Se1 has 1 Ga at 2.43 Å and 4 Ba at 3.40 to 3.47 Å. Se2 has 1 Ga at 2.50 Å, 1 Sn at 2.62 Å (Ga–Se–Sn 105°) and 2 Ba at 3.58 and 3.86 Å. Se3 has 2 Ga at 2.49 and 2.51 Å (109° apart) and 2 Ba at 3.48 and 3.55 Å. The shortest Ba–Ga distance is 3.98 Å.", "Formation energy: −1.214 eV per atom, from bcc Ba (space group Im-3m), α-Ga (space group Cmce), grey Sn (space group Fd-3m) and trigonal Se (space group P3_121).", "Magnetism: no moments survive from a start with parallel spins.", "Band gap (BLYP): 1.12 eV, direct, at Γ."]}, "run_times": {"this_calculation": ["The learned potential PET-MAD, first guess at the structure, which DFT may not use (42 atoms): 18 s on 4 vCPUs (AMD EPYC).", "BLYP single point, 2 runs (42 atoms): 84 s (32 k-points) and 1.7 min (8 k-points, spin-polarised) on 4 vCPUs (AMD EPYC).", "BLYP relaxation (42 atoms, 8 k-points, 9 steps): 38 s on 16 vCPUs (AMD EPYC).", "BLYP single point with band energies (42 atoms, 8 k-points, bands at 40 k-points): 55 s on 16 vCPUs (AMD EPYC).", "BLYP single point with band energies (42 atoms, 8 k-points, bands at 5 k-points): 46 s on 4 vCPUs (AMD EPYC).", "Together these used 41 vCPU-minutes."]}}